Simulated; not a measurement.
{"formula": "HgInSeBr", "space_group": "P3m1", "property": "relaxed structure and formation energy", "method": {"name": "r²SCAN+rVV10", "program": "dft", "known_error": "On layered crystals in our tests, it missed measured formation enthalpies by 0.08 eV per atom and volumes by 1.9% on average. Its competing phases and elements may have used any of our builds. Put on one zero, their energies agreed within 0.13 meV per atom in nine of ten, but about one magnetic run in fifty ended in another state."}, "notes": ["A learned potential took the relaxation's first steps, and DFT finished it. No distortion of lower symmetry was looked for, except any that an order of spins or orbitals brings, so the crystal may be unstable against one.", "The values with spin–orbit coupling rest on a further run, with no atom moved. All the others leave it out.", "The hull is built from a list of measured and predicted phases of these elements, in the same method. Most of those were relaxed by a learned potential and then loosely by DFT, which in a few left the potential's cell as it was.", "Our list of phases has no other structure of this formula, so none was compared.", "The gap in r²SCAN+rVV10 is typically 20 to 30% too narrow, by our tests."], "structure": {"cell": {"a": 4.011, "c": 8.602}, "sites": [["Hg", "1a", 0, 0, 0], ["In", "1a", 0, 0, 0.3082], ["Se", "1b", "1/3", "2/3", 0.4532], ["Br", "1c", "2/3", "1/3", 0.8078]], "relaxed_in": "r²SCAN+rVV10", "before_relaxation": {"source": "a calculated one from the Alexandria database", "space_group": "P3m1", "cell": {"a": 4.115, "c": 8.995}, "sites": [["Hg", "1a", 0, 0, 0], ["In", "1a", 0, 0, 0.3004], ["Se", "1b", "1/3", "2/3", 0.438], ["Br", "1c", "2/3", "1/3", 0.8183]]}}, "values": {"formation_energy_eV_per_atom": -0.574, "energy_above_hull_meV_per_atom": 61, "cohesive_energy_eV_per_atom": 2.47, "band_gap_eV": 1.35, "gap_is_direct": false, "least_direct_gap_eV": 1.36, "density_g_per_cm3": 6.57, "volume_Å3_per_atom": 29.97, "magnetic_order": "none", "formation_energy_with_spin_orbit_eV_per_atom": -0.573, "band_gap_with_spin_orbit_eV": 1.3, "least_direct_gap_with_spin_orbit_eV": 1.33, "dimensions_of_bonding": 2, "is_polar": true, "nearest_neighbours_Å": {"In–Se": 2.63, "Hg–In": 2.65, "Hg–Br": 2.85}, "neighbours": {"Hg": "1 In at 2.65 Å and 3 Br at 2.85 Å [HgBr₃, with angles of 90°]", "In": "3 Se at 2.63 Å and 1 Hg at 2.65 Å [InSe₃, with angles of 99°]", "Se": "3 In at 2.63 Å", "Br": "3 Hg at 2.85 Å"}, "lowest_mixture_of_other_formulas": [{"formula": "InSeBr", "space_group": "P2_1/c", "share_of_atoms": 0.75, "formation_energy_eV_per_atom": -0.847, "structure_is_by_analogy": true}, {"formula": "Hg", "share_of_atoms": 0.25}], "energy_above_that_mixture_meV_per_atom": 61}, "notes_on_the_results": {"notes": ["Through its 3 Br, Hg shares corners with 6 Hg (Hg–Br–Hg 90°). Through its 3 Se, In shares corners with 6 In (In–Se–In 99°).", "The strongest bonds, judged by their lengths, form layers, and the shortest contact between those is Se–Br at 3.83 Å.", "The formation energy is relative to solid Hg, fcc In, trigonal Se and solid Br₂.", "No moments survive from a start with parallel spins.", "The band gap is indirect, from a point near k = (0.05, 0.02, 0.5) to A. At their nearest, the two edges' k-points lie 0.11 Å⁻¹ apart. The least direct gap lies at A. Here k is in the reciprocal axes of the conventional cell."]}, "run_times": {"relaxation_and_ground_state": ["The learned potential PET-MAD, first guess at the structure, which DFT may not use (4 atoms): 11 s on 4 vCPUs (AMD EPYC).", "r²SCAN+rVV10 single point, 2 runs (4 atoms): 6 s (75 k-points) and 7 s (72 k-points, spin-polarised) on 4 vCPUs (Intel Xeon).", "r²SCAN+rVV10 relaxation, 2 runs (4 atoms): 15 s (72 k-points, 8 steps) and 20 s (405 k-points, 5 steps) on 4 vCPUs (Intel Xeon).", "r²SCAN+rVV10 single point with band energies, 4 runs (4 atoms, 72 k-points): from 8 s (bands at 21 k-points) to 10 s (bands at 36 k-points) on 4 vCPUs (Intel Xeon), summing to 37 s.", "r²SCAN+rVV10+SOC single point with band energies (4 atoms, 75 k-points, bands at 10 k-points): 10 s on 4 vCPUs (Intel Xeon).", "Together these used 7.1 vCPU-minutes."]}}